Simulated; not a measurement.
{"formula": "Sc4Te5S", "space_group": "C2/m", "property": "orbital make-up of the electronic states", "method": {"name": "r²SCAN+rVV10, with Löwdin's projections of the states", "program": "our DFT code", "known_error": "In our tests on 61 crystals, our DFT code and VASP agreed within 0.05 eV on a centre and 1 point on a share nine times in ten, but another choice of orbitals often changes a share by 10 to 60% of itself, and typically moves a centre by 0.1 eV, or by 0.3 for an early metal's d and 0.7 for a metal's p."}, "notes": ["Our DFT code projects the states on free atoms' orbitals, made orthogonal by Löwdin's method, and our own script averages over energy, so counts and shares are approximate.", "A shell's centre is the mean energy of the middle 80% of its filled states, over all its element's atoms, and its marks are the means around their 10% and 90% points. Its count includes its share of the bonds, so a formally empty shell has one too.", "Energies are from the Fermi level, and states are counted down to −17 eV. A shell may have gaps between its marks, so its centre is a mean and needn't be a level. Weight in a distant band can pull a mark far out, and the centre too.", "Densities of states are of both spins, and are converged to about 5%, except beside narrow peaks and in dips. Those at the Fermi level are averaged over about 0.1 eV, so beside a steep edge they take in its tail.", "The rest of the states lies in shells that aren't named, such as most elements' outer s, or in no orbital, as between the atoms. Most metals' empty p shells aren't projected on, so their neighbours' counts and shares take in part of that weight.", "The d shell of Sc is wide enough to take in part of the neighbours' states, so its weight in the filled states and at the Fermi level can be too high.", "These states are calculated without spin–orbit coupling, which would split Te 5p."], "structure": {"cell": {"a": 17.528, "b": 3.977, "c": 8.124, "beta": 102.8}, "sites": [["Sc", "4i", 0.1618, 0, 0.5834], ["Sc", "4i", 0.4986, 0, 0.2582], ["Te", "2a", 0, 0, 0], ["Te", "4i", 0.3338, 0, 0.6741], ["Te", "4i", 0.3352, 0, 0.1658], ["S", "2c", 0, 0, 0.5]], "relaxed_in": "r²SCAN+rVV10", "starting_structure": "a calculated one from the Alexandria database"}, "values": {"filled_shells": {"Sc 3d": {"electrons_per_atom": 1.7, "centre_eV": -2.64, "lower_mark_eV": null, "upper_mark_eV": -0.9}, "Te 5s": {"electrons_per_atom": 1.8, "centre_eV": -10.84, "lower_mark_eV": -11.5, "upper_mark_eV": -9.1}, "Te 5p": {"electrons_per_atom": 4.6, "centre_eV": -2.37, "lower_mark_eV": -4.1, "upper_mark_eV": -0.8}, "S 3p": {"electrons_per_atom": 4.9, "centre_eV": -4.62, "lower_mark_eV": -5.3, "upper_mark_eV": -3.0}}, "states_at_the_fermi_level_per_eV_per_atom": 0.19, "mean_states_per_eV_per_atom_in_ranges_from_the_fermi_level": {"−1.5 to 0 eV": 0.53, "−0.3 to 0 eV": 0.26, "0 to 0.3 eV": 0.12, "0 to 1.5 eV": 0.41}, "shares_at_the_fermi_level_percent": {"Te 5p": 65, "Sc 3d": 30, "S 3p": 1, "Te 5s": 1, "the rest": 3}, "states_at_the_fermi_level_per_eV_per_atom_of_its_element": {"Sc 3d": 0.15, "Te 5s": 0.002, "Te 5p": 0.25, "S 3p": 0.027}}, "ground_state": {"method": "r²SCAN+rVV10", "program": "our DFT code", "energy_above_hull_meV_per_atom": 108, "magnetic_order": "none"}, "notes_on_the_results": {"notes": ["Part of Sc 3d lies far down, among the s bands, which pull its lower mark down to −7.6 eV, so that isn't given as a value.", "Within 1.5 eV of the Fermi level the density of states, per eV and atom and averaged over about 0.1 eV, is highest (1.16) at −1.45 eV. Within 1.5 eV of the Fermi level it is lowest (0.12) at +0.20 eV."]}, "run_times": {"this_property": ["Our DFT code, r²SCAN+rVV10 single point with density of states (10 atoms, 405 k-points, 2,601-point k-mesh for the density of states): 70 s on 16 vCPUs (AMD EPYC)."]}}